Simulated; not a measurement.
{"formula": "ZnBeS2", "space_group": "Pmn2_1", "property": "electronic permittivity and Born charges", "method": {"name": "HSE06 perturbation theory, with the ions held, on the structure from r²SCAN", "program": "dft", "known_error": "In our tests of HSE06 on 19 crystals without moments, the electronic permittivity was typically 2% from the measured one, and at worst 35% too low."}, "notes": ["The indices and the reflectance, at normal incidence, hold well below the gap and above the vibrations, and the polarisability is by Clausius and Mossotti's relation. A single permittivity is a mean over directions, and the single index and the reflectance follow from the mean electronic permittivity. The principal indices are listed lowest first, and the birefringence is their spread.", "Tensors have x along a and y in the plane of a and b, and a Born tensor is that of the atom at its site's listed position, with a row for each direction of the field. An element's sites are numbered in the structure's order.", "The structure's stability wasn't tested in HSE06.", "The remaining notes are on the crystal's structure and ground state.", "The gap in r²SCAN is typically 20 to 30% too narrow, by our tests."], "caution": "Some of these results are doubtful; see the notes after them.", "values": {"electronic_permittivity": 5.07, "refractive_index": 2.25, "principal_refractive_indices": [2.239, 2.247, 2.266], "birefringence": 0.028, "reflectance_below_the_gap": 0.148, "electronic_polarisability_Å3_per_formula_unit": 9.26, "electronic_permittivity_tensor": [[5.01, 0, 0], [0, 5.14, 0], [0, 0, 5.05]], "born_charges_e": [{"site": "Zn", "mean": 1.94, "tensor": [[1.89, 0, 0], [0, 1.98, 0.04], [0, -0.08, 1.95]]}, {"site": "Be", "mean": 1.75, "tensor": [[1.78, 0, 0], [0, 1.75, 0], [0, 0.12, 1.73]]}, {"site": "S1", "mean": -1.82, "tensor": [[-1.89, 0, 0], [0, -1.73, 0.09], [0, 0.08, -1.84]]}, {"site": "S2", "mean": -1.87, "tensor": [[-1.79, 0, 0], [0, -2.0, -0.12], [0, -0.1, -1.83]]}]}, "structure": {"cell": {"a": 3.614, "b": 7.277, "c": 5.126}, "sites": [["Zn", "2a", 0, 0.1368, 0], ["Be", "2a", 0, 0.6152, 0.0033], ["S", "2a", 0, 0.393, 0.2715], ["S", "2a", 0, 0.859, 0.2216]], "relaxed_in": "r²SCAN", "starting_structure": "a calculated one from the Alexandria database"}, "ground_state": {"method": "r²SCAN", "program": "dft", "energy_above_hull_meV_per_atom": 25, "magnetic_order": "none"}, "notes_on_the_results": {"notes": ["Those differ slightly, which adds to the error of any difference between the runs, and can by itself fail a check.", "The field's first k-mesh was too coarse, so HSE06's response is from a finer one."]}, "run_times": {"this_property": ["HSE06 single point (8 atoms, 16 k-points): 14 s on 16 vCPUs (Intel Xeon).", "HSE06 DFPT permittivity and Born charges with their ground state (8 atoms, 16 k-points): 3.2 min on 16 vCPUs (Intel Xeon).", "HSE06 DFPT permittivity and Born charges with their ground state (8 atoms, 108 k-points, further k-points of its own for the field's response): 78 s on 16 vCPUs (Intel Xeon).", "Together these used 76 vCPU-minutes."]}}